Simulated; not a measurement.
{"formula": "CaCoNiSi2", "space_group": "I-4m2", "property": "magnetic ground state among collinear orders", "method": {"name": "r²SCAN", "program": "dft", "known_error": "On metals of V to Ni other than oxides and halides in our tests, it told rightly whether a magnet has a net moment or is an antiferromagnet in 82 of 96, made strong magnets' net moments 14% too large on average, and gave moments to 13 of 22 that have no magnetic order. Its competing phases and elements may have used any of our builds. Put on one zero, their energies agreed within 0.13 meV per atom in nine of ten, but about one magnetic run in fifty ended in another state."}, "notes": ["The moments are spins alone, and a site's is that within a sphere whose radius is about 0.4 of its atom's shortest bond.", "r²SCAN puts the magnetic metals Cr, Fe and Co too low in energy beside many of their compounds, so one that has been made can seem unstable, most of all where that element is among its competing phases.", "Plain r²SCAN's moments in the antiferromagnetic metals that we tested were about right where the measured ones are large, but 1 to 2 μB too high where those are about 2 μB or less. Plain r²SCAN also gives moments, small or large, to many metals that have no magnetic order."], "caution": "Some of these results are doubtful; see the notes after them.", "structure": {"cell": {"a": 3.927, "c": 9.77}, "sites": [["Ca", "2a", 0, 0, 0], ["Co", "2c", 0, 0.5, 0.25], ["Ni", "2d", 0, 0.5, 0.75], ["Si", "4e", 0, 0, 0.3689]], "relaxed_in": "r²SCAN", "starting_structure": "a calculated one from the Open Quantum Materials Database"}, "values": {"magnetic_order": "antiferromagnetic", "kind_of_order_is_decided_in_this_method": false, "net_moment_μB_per_formula_unit": 0.0, "site_moments_μB": {"Co": [1.01, -1.01]}, "list_of_orders": [{"order": "the ground state's order (spins opposed in all of the Co–Co pairs at 3.93 Å and half at 5.61 Å)", "energy_meV_per_magnetic_atom": -4.5}, {"order": "parallel spins", "energy_meV_per_magnetic_atom": 0}, {"order": "spins opposed in none of the Co–Co pairs at 3.93 Å and all at 5.61 Å", "energy_meV_per_magnetic_atom": 0.6}, {"order": "spins opposed in 3/4 of the Co–Co pairs at 3.93 Å and half at 5.61 Å", "energy_meV_per_magnetic_atom": 54}]}, "ground_state": {"method": "r²SCAN", "program": "dft", "energy_above_hull_meV_per_atom": 2}, "notes_on_the_results": {"notes": ["By their coarse meshes of k-points, the list's energies can be several meV off.", "The magnetic order is undecided, since the lowest states are too close to rank with confidence. One of them has a net moment of 1.0 μB per formula unit, and the values are for another. Spins are opposed in all of the Co–Co pairs at 3.93 Å and in none at 5.55 Å. The spins form alternating (110) layers, 2.8 Å apart.", "This is the lowest state found from six collinear starts. The list's distances and energies, per Co, are from rougher runs with fewer k-points, on the structure relaxed from parallel spins. With the two compared states relaxed and with the full k-points, this state lies 3.3 meV per Co below parallel spins. The list leaves out further states, from +95 up."]}}